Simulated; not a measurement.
{"formula": "K2Hg(CN)4", "space_group": "Fd-3m", "property": "relaxed structure and ground state", "method": {"name": "LAK", "program": "VASP 6.6.1", "in_general": "The crystal is relaxed with density functional theory in VASP, a plane-wave PAW code, using LAK, a meta-GGA functional, with spin. DFT starts from a learned potential's guess (PET-MAD or PET-OMat) where that lies near the starting structure, and from the starting structure too where the guess goes far. A few collinear magnetic orders are tried wherever a moment survives, and the relaxation keeps the starting symmetry unless such an order lowers it. All this is at 0 K, for perfectly ordered crystals, without zero-point energy, spin–orbit coupling, a Hubbard U or long-range dispersion forces. VASP gives the energies, forces and stresses, and our own optimiser moves the atoms and the cell, with the stress corrected for the finite cutoff."}, "structure": {"origin_choice": 2, "cell": {"a": 12.749}, "sites": [["K", "16c", 0, 0, 0], ["Hg", "8b", 0.375, 0.375, 0.375], ["C", "32e", 0.2744, 0.2744, 0.2744], ["N", "32e", 0.2216, 0.2216, 0.2216]], "relaxed_in": "LAK", "starting_structure": "a calculated one from the Materials Project", "before_relaxation": {"space_group": "Fd-3m", "origin_choice": 2, "cell": {"a": 13.026}, "sites": [["K", "16c", 0, 0, 0], ["Hg", "8b", 0.375, 0.375, 0.375], ["C", "32e", 0.2771, 0.2771, 0.2771], ["N", "32e", 0.2251, 0.2251, 0.2251]]}}, "values": {"volume_Å3_per_atom": 23.55, "density_g_per_cm3": 2.45, "formation_energy_eV_per_atom": 0.018, "band_gap_eV": 6.2, "least_direct_gap_eV": 6.32, "magnetic_order": "none"}, "notes_on_the_results": {"notes": ["Relaxed K₂Hg(CN)₄: space group Fd-3m, 22 atoms in the primitive cell, 23.55 Å³ per atom, 2.45 g/cm³", "Neighbours: K has 6 N at 2.87 Å. Hg has 4 C at 2.22 Å [HgC₄ tetrahedron]. C has 1 N at 1.16 Å and 1 Hg at 2.22 Å (N–C–Hg 180°). N has 1 C at 1.16 Å and 3 K at 2.87 Å.", "Formation energy: 0.018 eV per atom, from bcc K (space group Im-3m), fcc Hg (space group Fm-3m, not its usual form), graphite (space group P6_3/mmc) and N₂ molecules.", "Magnetism: no moments survive from a start with parallel spins.", "Band gap (LAK): 6.20 eV, indirect, from X to Γ. The least direct gap is 6.32 eV, at Γ."]}, "run_times": {"this_calculation": ["The learned potential PET-MAD, first guess at the structure, which DFT may not use (22 atoms): 12 s on 4 vCPUs (Intel Xeon).", "VASP, LAK single point, 2 runs (22 atoms): 5.8 min (2×2×2 k-mesh, spin-polarised, light settings) and 6.3 min (4×4×4 k-mesh) on 4 vCPUs (AMD EPYC).", "The learned potential PET-OMat, finite-difference Hessian to precondition DFT's relaxation (22 atoms): 9 s on 4 vCPUs (Intel Xeon).", "VASP, LAK relaxation (22 atoms, 2×2×2 k-mesh, 5 steps): 13 min on 4 vCPUs (AMD EPYC).", "VASP, LAK single point with band energies (22 atoms, 16 k-points, bands at 46 k-points): 39 min on 4 vCPUs (AMD EPYC).", "Together these used 4.3 vCPU-hours."]}}